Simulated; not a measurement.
{"formula": "CaAlPO", "space_group": "Pmc2_1", "property": "spontaneous polarisation and its reversal", "method": {"name": "r²SCAN, by the Berry phase along a path from a relaxed non-polar structure, at 0 K", "program": "The DFT code, with our own scripts for that structure, the path, the branch and the barrier", "known_error": "In our tests on 22 ferroelectric phases, the polarisation at 0 K was typically 28% from the one measured at finite temperature and usually too high, by half or more in all five with barriers under 5 meV per atom. At worst it was 6.6 times the measured one in SrBi₂Ta₂O₉ and 3.5 times in Sn₂P₂S₆, or 1.9 and 2.3 times other published values, which we took up only after seeing those misses. No measurement tests the barrier or the field."}, "notes": ["The polarisation is the change from the reference, a non-polar structure halfway to the reversed crystal, on the one branch that the Berry phase follows over 6 points of a path from there to the crystal, which are interpolated and not relaxed. It is the charge that this route carries, and one that moves other atoms, or turns whole molecules, can give another size or the opposite sign.", "The reference was relaxed with its symmetry held, and is given with its own axes, origin and order of sites.", "The shifts of the crystal's sites run from the reference to the crystal, and are measured from the mean of the O atoms.", "The reference is the top of the path. Another route could be easier.", "The ideal field comes from the path's steepest slope of the energy against the polarisation, with the whole crystal turning over at once. Real crystals switch at far lower fields, by moving the walls between domains, if they don't break down first.", "The search went on to far references, which take a large shear, or a shift of over 1.2 Å for some atom or 0.56 Å as a root mean square.", "References were sought only in the crystal's primitive cell. An antipolar order that needs a larger cell wasn't tried, and could lie far lower, even below the crystal.", "The remaining notes are on the crystal's structure and ground state.", "The gap in r²SCAN is typically 20 to 30% too narrow, by our tests."], "structure": {"cell": {"a": 3.979, "b": 6.786, "c": 5.634}, "sites": [["Ca", "2a", 0, 0.2122, 0], ["Al", "2b", 0.5, 0.3822, 0.4027], ["P", "2a", 0, 0.2164, 0.5012], ["O", "2b", 0.5, 0.3919, 0.0744]], "relaxed_in": "r²SCAN", "starting_structure": "a calculated one from the Open Quantum Materials Database"}, "values": {"spontaneous_polarisation_μC_per_cm2": 45.5, "switching_barrier_upper_bound_meV_per_atom": 172, "polar_well_depth_upper_bound_meV_per_atom": 172, "ideal_switching_field_upper_bound_MV_per_cm": 53.5, "its_components_along_the_axes_μC_per_cm2": {"c": -45.5}, "quanta_between_branches_μC_per_cm2": {"c": 59.3}, "shifts_along_the_polarisation_Å": {"Ca": 0.42, "Al": 0.97, "P": 0.41, "O": 0.0}, "reference_band_gap_eV": 2.15, "reference_energy_above_the_crystal_meV_per_atom": 172, "reference_structure": {"space_group": "Pmma", "cell": {"a": 5.841, "b": 3.886, "c": 7.038}, "sites": [["Ca", "2e", 0.25, 0, 0.218], ["Al", "2f", 0.25, 0.5, 0.6255], ["P", "2e", 0.25, 0, 0.7987], ["O", "2f", 0.25, 0.5, 0.3809]]}}, "ground_state": {"method": "r²SCAN", "program": "dft", "energy_above_hull_meV_per_atom": 69, "magnetic_order": "none"}, "notes_on_the_results": {"notes": ["The path has a gap at every point that was calculated.", "A far one, in space group P2/m, lies 799 meV per atom above the crystal. It gives no polarisation, since it has no gap, or one under 0.15 eV, in r²SCAN (whose gaps are usually too narrow).", "A far one, in space group P4/mmm, lies 891 meV per atom above the crystal. It gives no polarisation, since it has no gap, or one under 0.15 eV, in r²SCAN (whose gaps are usually too narrow)."]}, "run_times": {"this_property": ["r²SCAN relaxation, 3 runs (8 atoms, 60 k-points): from 12 s (8 steps) to 23 s (11 steps) on 4 vCPUs (AMD EPYC), summing to 48 s.", "r²SCAN relaxation, 3 runs (8 atoms): from 9 s (300 k-points, 5 steps) to 13 s (672 k-points, 5 steps) on 16 vCPUs (AMD EPYC), summing to 34 s.", "r²SCAN single point (8 atoms, 240 k-points): 10 s on 4 vCPUs (AMD EPYC).", "r²SCAN single point (8 atoms, 588 k-points): 9 s on 16 vCPUs (AMD EPYC).", "r²SCAN single point with band energies, 2 runs (8 atoms, 60 k-points): 8 s (bands at 17 k-points) and 10 s (bands at 88 k-points) on 4 vCPUs (AMD EPYC).", "r²SCAN single point with Berry-phase polarisation, 6 runs (8 atoms, 270 k-points): 10 to 14 s each on 4 vCPUs (AMD EPYC), summing to 74 s.", "The learned potential PET-OMat, screening of polarisation-switching paths (8 atoms, 2 paths): 12 s on 4 vCPUs (Intel Xeon).", "Together these used 22 vCPU-minutes."]}}